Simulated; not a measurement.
{"formula": "Ca4Ce3PuN8", "space_group": "R-3m", "property": "magnetic ground state among collinear orders", "method": {"name": "r²SCAN", "program": "dft", "known_error": "On compounds of Ce, Yb and the actinides in our tests, it told rightly whether a magnet has a net moment or is an antiferromagnet in 29 of 41, and gave moments to 30 of 43 that have no magnetic order."}, "notes": ["The moments are spins alone, and a site's is that within a sphere whose radius is about 0.4 of its atom's shortest bond.", "A label such as N2 counts that element's sites, in the structure's order.", "The values with spin–orbit coupling rest on a further run, with no atom moved and the spins started along c. All the others leave it out. A small change in an actinide's spin doesn't show that the coupling matters little.", "A partly filled 5f shell has several states in r²SCAN, and a calculation can end in one that is up to 0.1 eV per atom above the lowest, with another gap and another ranking of the magnetic orders.", "The moments on plutonium are the spins alone, without the orbital moment, which opposes the spin and is usually as large or larger. The real moments on plutonium, and their order, may be quite different, or they may vanish.", "r²SCAN puts the filled 5f levels of plutonium too high and the empty ones too low, so the real gap may be much wider than r²SCAN's.", "With spin–orbit coupling a gap in r²SCAN is usually too narrow, so it needn't be nearer the real one than the gap without."], "caution": "Some of these results are doubtful; see the notes after them.", "values": {"magnetic_order": "ferromagnetic", "kind_of_order_is_decided_in_this_method": false, "net_moment_μB_per_formula_unit": 4.0, "magnetisation_T": 0.19, "site_moments_μB": {"Ce": 0.05, "Pu": 3.62, "N2": -0.05}, "with_spin_orbit": {"sizes_of_spin_moments_μB": {"Pu": 3.41}, "net_spin_moment_μB_per_formula_unit": 3.84}, "without_it_on_the_same_k_points": {"sizes_of_spin_moments_μB": {"Pu": 3.62}, "net_spin_moment_μB_per_formula_unit": 4.0}, "list_of_orders_from_another_structure_or_filling": [{"order": "spins opposed in 1/3 of the Pu–Pu pairs at 7.02 Å", "energy_meV_per_magnetic_atom": -16.5}, {"order": "spins opposed in 2/3 of the Pu–Pu pairs at 7.02 Å", "energy_meV_per_magnetic_atom": -16.1}, {"order": "spins opposed in all of the Pu–Pu pairs at 7.02 Å", "energy_meV_per_magnetic_atom": -0.7}, {"order": "parallel spins", "energy_meV_per_magnetic_atom": 0}]}, "structure": {"cell": {"a": 7.102, "c": 17.082}, "sites": [["Ca", "3a", 0, 0, 0], ["Ca", "9e", 0.5, 0, 0], ["Ce", "9d", 0.5, 0, 0.5], ["Pu", "3b", 0, 0, 0.5], ["N", "6c", 0, 0, 0.2405], ["N", "18h", 0.1644, 0.8356, 0.5738]], "relaxed_in": "r²SCAN", "starting_structure": "a calculated one from the Alexandria database"}, "ground_state": {"method": "r²SCAN", "program": "dft", "energy_above_hull_meV_per_atom": 1}, "notes_on_the_results": {"notes": ["By their coarse meshes of k-points, the list's energies can be several meV off.", "The runs in the list of orders had another structure, spin state or filling of the orbitals than the ground state, so their energies don't measure the coupling of its spins.", "The magnetic order is undecided, since an order that lay near or below parallel spins in rougher runs has no final run on this structure. The values are for the lowest that has one.", "This is the lowest state found from four collinear starts. The list's distances and energies, per Pu, are from rougher runs with fewer k-points, on the structure to which parallel spins first relaxed. With the two compared states relaxed and with the full k-points, the best other state lies 2.1 meV per Pu higher.", "Parallel spins gain 24 meV per Pu by a distortion that changes the crystal's symmetry, to which an opposed order led. Much of that gain may come from another filling of the f orbitals, and not from the atoms' moves.", "A distortion to a lower symmetry shifts atoms by up to 0.03 Å, which is averaged out in the structure that is given. Before that averaging, Pu has 6 N (2 at 2.35 and 4 at 2.40 Å).", "Another order, which lay 0.7 meV per Pu below parallel spins in the rougher runs, has no final run on this state's structure. So their lead may be smaller."]}}